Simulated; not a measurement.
{"formula": "LiCrCl4", "space_group": "Imma", "property": "refractive index and optical absorption", "method": {"name": "r²SCAN+U by independent particles, moved to HSE06's gap, without excitons, local fields, phonons or spin–orbit coupling", "program": "dft", "known_error": "We have no test on magnets, and in our tests on 54 other crystals with direct gaps over 1.2 eV, it missed the refractive index measured below the gap by 3% on average."}, "notes": ["In a magnet one shift for all transitions is crude, and those within an ion's own shell, which colour many such crystals, are missing.", "The onsets share the error of HSE06's gap. In our tests on 44 magnetic insulators of 3d metals, HSE06 missed the measured gap, mostly an edge of absorption, by 0.7 eV on average, and was usually too wide.", "The remaining notes are on the crystal's structure and ground state.", "In our tests on five chlorides and bromides, the gap in r²SCAN with a U was up to 1.5 eV too narrow.", "r²SCAN+U can choose the wrong magnetic order, or give one to a crystal that really has none."], "values": {"refractive_index_at_long_wavelengths": 1.86, "electronic_permittivity": 3.45, "refractive_index_at_589_nm": 1.9, "refractive_index_at_589_nm_by_polarisation": {"along a": 1.93, "along b": 1.84, "along c": 1.95}, "birefringence_at_long_wavelengths": 0.092, "birefringence_at_589_nm": 0.106, "abbe_number": 24, "onset_of_direct_absorption_at_1_per_μm_eV": 3.89, "onset_above_band_gap_eV": 0.79, "onset_of_direct_absorption_at_10_per_μm_eV": 4.54, "direct_absorption_at_589_nm_per_μm": 0, "efficiency_of_an_ideal_solar_cell_0.5_μm_thick_by_direct_absorption_percent": 0.1}, "structure": {"cell": {"a": 6.999, "b": 7.249, "c": 10.207}, "sites": [["Li", "4a", 0, 0, 0], ["Cr", "4c", 0.25, 0.25, 0.25], ["Cl", "8h", 0, 0.025, 0.253], ["Cl", "8i", 0.2438, 0.25, 0.022]], "relaxed_in": "r²SCAN+U (U = 1 eV on Cr)", "starting_structure": "a calculated one from the Alexandria database"}, "ground_state": {"method": "r²SCAN+U", "program": "dft", "energy_above_hull_meV_per_atom": 28, "magnetic_order": "antiferromagnetic"}, "notes_on_the_results": {"notes": ["Every transition is moved up by 1.26 eV, which makes the least direct gap 3.51 eV, as in HSE06. The band gap in HSE06 is 3.10 eV, and without phonons nothing is absorbed between the two.", "The transition across r²SCAN+U's least direct gap is forbidden or nearly so: its Kane energy 2|p|²/m is under 0.01 eV. The first transition at that point whose mean Kane energy is 1 eV or more lies 2.20 eV higher.", "Direct absorption that is under 1 per μm, but can still matter in a thick piece, begins at the least direct gap of 3.51 eV.", "Some polarisation reaches 1 per μm at 3.88 eV, and at 4.27 eV all of them do, a spread of 0.39 eV. By axis, it is first reached at 3.97 eV along a, 3.88 eV along b and 4.27 eV along c.", "Up to 11 eV, the mean ε₂, smoothed by 0.1 eV, has peaks of 1.7 at 4.9 eV, 4.5 at 5.8 eV, 3.8 at 7.4 eV and 1.3 at 8.7 eV.", "Sunlight (AM1.5G) offers 1.3 mA/cm² above the band gap of 3.10 eV, of which a film 500 nm thick on a mirror, with no reflection at its front, absorbs 0.1 by direct transitions. With only the radiative loss of a perfect absorber with that gap, a film's efficiency would be 0.1%. With so indirect a gap a real film also absorbs with a phonon's help, as silicon does, and could be far more efficient."]}, "run_times": {"this_property": ["HSE06 single point with band energies (24 atoms, 18 k-points, bands at 6 k-points, spin-polarised): 44 s on 16 vCPUs (AMD EPYC).", "r²SCAN+U single point with independent-particle optics (24 atoms, 72 k-points, 208 bands, k·p interpolation between the k-points, spin-polarised): 1.7 min on 16 vCPUs (AMD EPYC).", "r²SCAN+U single point with independent-particle optics (24 atoms, 72 k-points, 1 k-point for the optics, 60 empty bands, spin-polarised): 45 s on 16 vCPUs (AMD EPYC).", "Together these used 51 vCPU-minutes."]}}